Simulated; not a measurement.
{"formula": "CoP2", "space_group": "P2_1/c", "property": "band gap under pressure", "method": {"name": "r²SCAN, from cells of slightly less and more volume with the shape and atoms relaxed, at 0 K", "program": "dft", "known_error": "In our tests of r²SCAN on nine mostly stiff crystals without moments, the gap's dE/d ln V was on average 1.0 eV from the measured one and its dE/dP 7 meV per GPa, though a soft crystal's error per GPa can be many times that."}, "caution": "Some of these results are doubtful; see the notes after them.", "values": {"gap_slope_with_pressure_meV_per_GPa": 4.0, "gap_slope_with_log_volume_eV": -0.7, "least_direct_gap_slope_with_log_volume_eV": -0.21, "hydrostatic_bulk_modulus_GPa": 174}, "structure": {"cell": {"a": 5.519, "b": 5.523, "c": 5.586, "beta": 114.34}, "sites": [["Co", "4e", 0.2279, 0.0018, 0.2122], ["P", "4e", 0.1605, 0.128, 0.8186], ["P", "4e", 0.3424, 0.6262, 0.1327]], "relaxed_in": "r²SCAN", "starting_structure": "a measured one from the Crystallography Open Database"}, "ground_state": {"method": "r²SCAN", "program": "dft", "energy_above_hull_meV_per_atom": 0, "band_gap_eV": 0.56, "magnetic_order": "none"}, "notes_on_the_results": {"notes": ["With 2% less and more volume (steps of 0.02 in ln V), and the shape and atoms relaxed, the pressure changes by +3.64 and −3.33 GPa, which is a bulk modulus of 174 GPa. Each 1% of volume changes a by 0.33%, b by 0.30% and c by 0.30%, and the angles too.", "The r²SCAN gap changes by +13 meV when squeezed and by −15 meV when stretched, so dE/d ln V is −0.70 eV and dE/dP is 4.0 meV per GPa.", "The least direct gap changes by +3 meV when squeezed and by −5 meV when stretched, so its dE/d ln V is −0.21 eV and its dE/dP is 1.2 meV per GPa.", "A slope of under 1 eV in the volume is within the method's error, so even its sign is unsure.", "The remaining notes are on the crystal's structure and ground state.", "Learned potentials relaxed some other structures of this formula and put them higher, and DFT didn't calculate them, so one may still be lower.", "At its size, the gap in r²SCAN is typically 20 to 40% too narrow, by our tests, and can be under half the real one."]}, "run_times": {"this_property": ["r²SCAN relaxation in a fixed cell, 7 runs (12 atoms, 252 k-points): from 11 s (1 step) to 37 s (5 steps) on 16 vCPUs, summing to 2.9 min.", "r²SCAN single point with band energies, 2 runs (12 atoms, bands at 49 k-points): 13 s (150 k-points) and 14 s (144 k-points) on 4 vCPUs (AMD EPYC).", "r²SCAN single point with band energies (12 atoms, 150 k-points, bands at 76 k-points): 5 s on 16 vCPUs (AMD EPYC).", "Together these used 50 vCPU-minutes."]}}